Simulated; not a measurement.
{"formula": "Mg8Ga3Sn3", "space_group": "P-1", "property": "plasma frequency and Fermi velocity", "method": {"name": "r²SCAN", "program": "The DFT code and BoltzTraP2 26.3.1", "known_error": "In our tests on 28 metals, its plasma frequencies missed the measured ones by 13% in the median and were mostly too high, most of all in the magnets Fe and FeSn, at 1.7 and 2.6 times the measured."}, "notes": ["BoltzTraP2 interpolated the bands from 8212 irreducible k-points. The sums over the Fermi surface are at 300 K, without spin–orbit coupling. The plasma frequency is Drude's, unscreened. All electrons are taken to have one mean free path λ, which isn't calculated. Correlations that make electrons heavier are left out."], "structure": {"cell": {"a": 5.368, "b": 8.242, "c": 8.081, "alpha": 113.22, "beta": 97.69, "gamma": 107.68}, "sites": [["Mg", "2i", 0.1173, 0.1353, 0.405], ["Mg", "2i", 0.1595, 0.6729, 0.9382], ["Mg", "2i", 0.299, 0.7893, 0.3681], ["Mg", "2i", 0.4308, 0.4192, 0.2754], ["Ga", "1a", 0, 0, 0], ["Ga", "2i", 0.4516, 0.9271, 0.7808], ["Sn", "1g", 0, 0.5, 0.5], ["Sn", "2i", 0.2775, 0.2745, 0.843]], "relaxed_in": "r²SCAN", "starting_structure": "a calculated one from the Alexandria database"}, "values": {"plasma_frequency_eV": 5.27, "rms_fermi_velocity_1e5_m_per_s": 7.8, "resistivity_times_mean_free_path_1e-16_ohm_m2": 14.9, "lowest_plasma_frequency_eV": 5.0, "highest_plasma_frequency_eV": 5.64, "resistivity_times_mean_free_path_along_best_axis_1e-16_ohm_m2": 13.5, "resistivity_times_mean_free_path_along_worst_axis_1e-16_ohm_m2": 16.1}, "ground_state": {"method": "r²SCAN", "program": "dft", "energy_above_hull_meV_per_atom": 161, "magnetic_order": "none"}, "notes_on_the_results": {"notes": ["The plasma frequency is 5.64 eV at 16° from [10−1], 5.16 at 20° from the normal to the bc plane and 5.00 at 7° from b, with a root mean square of 5.27. On their own k-mesh, these sums have 0.37 states per eV and atom at the Fermi level.", "The resistivity times λ is 13.5 × 10⁻¹⁶ Ω m² at 22° from [10−1], 15.4 at 17° from the normal to the bc plane and 16.1 at 11° from b, with a harmonic mean of 14.9."]}, "run_times": {"this_property": ["r²SCAN single point with band energies, 13 runs (14 atoms, 200 k-points): from 15 s (bands at 320 k-points) to 2.8 min (bands at 2,053 k-points) on 16 vCPUs, summing to 12 min.", "BoltzTraP2, band interpolation and Boltzmann transport, 4 runs (14 atoms, 8 bands): from 6 s (136 irreducible k-points) to 60 s (2,882 irreducible k-points) on 4 vCPUs (AMD EPYC), summing to 85 s.", "BoltzTraP2, band interpolation and Boltzmann transport (14 atoms, 8 bands, 8,212 irreducible k-points): 2.9 min on 32 vCPUs (AMD EPYC).", "Together these used 4.9 vCPU-hours."]}}